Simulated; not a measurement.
{"formula": "Na3Sc2V3O12", "space_group": "Ia-3d", "property": "Bader charges", "method": {"name": "r²SCAN, with Bader's analysis of the density", "program": "our DFT code", "known_error": "In our tests on over 100 crystals, our DFT code's and VASP's mean charges of an element differed by 0.01 e in the median, and by about 0.3 e at most, in perchlorates, where our DFT code's match a calculation with all the electrons."}, "notes": ["A Bader charge is not an oxidation state: in a salt it's usually smaller, and in an alloy it also counts how the atoms share the space.", "Our own script averages the atoms' charges, and gives any maximum of the density on a bond between two like atoms of a non-metal or metalloid to those atoms.", "The remaining notes are on the crystal's structure and ground state.", "In a chromate or an alkali metal's vanadate, the gap in r²SCAN can be too wide, as four were by 15 to 23% in our tests."], "values": {"mean_charges_e": {"Na": 0.9, "Sc": 2.16, "V": 2.28, "O": -1.15}, "mean_basin_volumes_Å3": {"Na": 8.4, "Sc": 8.3, "V": 7.4, "O": 15.4}}, "structure": {"cell": {"a": 12.572}, "sites": [["Na", "24c", 0.125, 0, 0.25], ["Sc", "16a", 0, 0, 0], ["V", "24d", 0.375, 0, 0.25], ["O", "96h", 0.041, 0.0487, 0.6543]], "relaxed_in": "r²SCAN", "starting_structure": "a calculated one from the Materials Project"}, "ground_state": {"method": "r²SCAN", "program": "our DFT code", "energy_above_hull_meV_per_atom": 0, "magnetic_order": "none"}, "run_times": {"this_property": ["Our DFT code, r²SCAN single point with Bader charges (80 atoms, 4×4×4 k-mesh): 38 s on 16 vCPUs (Intel Xeon)."]}}